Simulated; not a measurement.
{"material": "amorphous Hf₈₃Zr₁₇ oxide", "nominal_atomic_percent": {"Hf": 27.67, "O": 66.67, "Zr": 5.67}, "how_its_cells_were_made": "The learned potential PET-MAD-S 1.6 cooled 6 melts of about 101 atoms (starting temperature 4200 to 4400 K) at 93 to 97 K/ps, with its pressure corrected to DFT's, to 45% of their starting temperature, and then to 300 K in a few ps. VASP, in r²SCAN+rVV10 without spin, then relaxed each glass's atoms and volume at 0 K. Springs kept the hot anions from pairing. So fast a quench leaves more disorder than a real glass has, and the composition may really crystallise or unmix.", "cell": "Number 5 of 6. One cell's values scatter about the glass's.", "atoms_in_the_cell": {"Hf": 28, "O": 68, "Zr": 6}, "structure": {"method": "A learned potential's quench, last relaxed in r²SCAN+rVV10 by our DFT code.", "cubic_cell_side_angstrom": 10.866, "positions_angstrom": {"Hf": [[9.58, 4.31, 3.42], [2.63, 6.76, 8.65], [8.43, 6.8, 0.98], [7.28, 8.35, 4.32], [6.81, 0.44, 3.19], [0.13, 7.66, 3.57], [1.36, 1.98, 7.28], [8.34, 2.82, 1.0], [5.51, 5.71, 9.74], [2.74, 9.34, 2.73], [10.0, 4.83, 9.04], [7.36, 5.62, 6.48], [2.36, 3.47, 10.49], [7.15, 8.38, 9.15], [5.0, 3.45, 1.62], [4.07, 6.86, 5.3], [6.18, 3.04, 4.82], [9.59, 10.01, 1.18], [9.56, 10.79, 4.55], [9.79, 7.76, 6.55], [2.13, 9.62, 5.96], [1.62, 10.4, 10.3], [4.07, 3.85, 7.41], [5.85, 0.29, 6.55], [2.48, 5.47, 2.94], [9.06, 2.6, 6.27], [7.27, 2.59, 8.77], [4.18, 9.34, 8.56]], "O": [[6.02, 0.09, 1.38], [6.89, 6.51, 8.27], [5.62, 4.63, 5.95], [10.45, 3.71, 5.17], [1.45, 1.66, 0.27], [6.74, 2.59, 2.57], [5.89, 1.03, 8.54], [3.48, 5.09, 9.61], [8.77, 1.29, 8.24], [10.27, 0.89, 6.24], [8.8, 8.88, 8.04], [1.83, 3.02, 3.38], [3.09, 4.39, 1.34], [10.76, 3.3, 7.58], [6.59, 7.14, 10.81], [4.05, 2.22, 0.42], [4.21, 6.26, 3.39], [8.41, 1.58, 4.36], [0.65, 4.33, 10.29], [10.51, 0.33, 2.9], [5.79, 9.45, 3.34], [8.31, 9.98, 2.91], [9.25, 6.34, 10.1], [1.24, 10.03, 1.38], [8.12, 8.96, 0.21], [0.29, 9.29, 6.93], [0.18, 5.6, 3.23], [6.01, 7.28, 5.54], [3.51, 0.01, 9.74], [8.41, 6.76, 5.22], [6.09, 9.36, 7.67], [5.72, 9.58, 10.12], [3.92, 10.48, 6.86], [1.97, 0.81, 5.72], [5.39, 1.02, 4.49], [7.36, 10.25, 5.34], [3.66, 5.78, 7.11], [0.44, 6.99, 5.51], [3.0, 8.12, 7.1], [9.56, 5.93, 7.26], [8.22, 3.99, 7.59], [2.8, 0.57, 3.09], [1.02, 5.74, 8.06], [1.04, 9.41, 4.2], [6.64, 2.32, 10.74], [2.19, 8.62, 9.5], [9.45, 8.76, 4.74], [3.4, 8.69, 4.62], [7.03, 2.06, 6.49], [2.29, 3.44, 6.15], [9.88, 7.95, 1.91], [1.87, 7.42, 2.58], [8.78, 0.93, 0.91], [2.76, 2.71, 8.6], [10.43, 10.1, 10.15], [5.85, 4.83, 0.61], [7.96, 4.12, 4.89], [4.49, 3.43, 3.63], [5.7, 3.97, 8.64], [2.38, 5.59, 4.92], [7.16, 7.47, 2.5], [3.98, 8.82, 1.3], [1.05, 0.45, 8.51], [8.48, 4.92, 1.82], [10.12, 2.89, 2.2], [4.55, 2.3, 6.22], [8.77, 3.48, 10.03], [4.55, 7.42, 9.19]], "Zr": [[1.06, 1.55, 2.22], [5.28, 0.77, 10.49], [3.21, 2.02, 4.53], [5.94, 8.82, 1.34], [0.83, 5.02, 6.15], [10.0, 10.58, 8.21]]}}, "density": {"method": "The volume that VASP's r²SCAN+rVV10 gave after the learned potential's quench.", "known_error": "It was 4% from the measured density (root mean square) in 45 oxide glasses and dense films.", "g_per_cm3": 8.59}, "thermal_conductivity": {"method": "Calculated by the harmonic theory of Allen and Feldman, in r²SCAN+rVV10 without spin, by our plane-wave PAW DFT code. That relaxed the cell's atoms again at its volume, to 0.003 eV/Å, and found its force constants by perturbation theory, at 500 eV and Γ. They were interpolated to 4×4×4 wavevectors, with the long-ranged forces of the Born charges. A mode's diffusivity sums its couplings to the others by the heat flux, and we gave that sum's delta function a Gaussian's standard deviation of 1.1 meV, which is four spacings of the lower half of the modes. The modes have Bose–Einstein statistics, and the structure is frozen at every temperature. Anharmonicity, the long free paths of sound waves, any electrons' heat and a film's interfaces are left out.", "known_error": "It usually reads low, and it failed its check on films. For about 55 bulk oxide glasses at room temperature, it gave a median 0.8 of the measured value, and 0.65 to 1.1 for eight in ten. About a quarter of those were measured as diffusivities, which we multiplied by our own heat capacities. For 19 oxide and nitride films the median was 0.8 too, but that range was 0.5 to 1.6, and it predicted the changes between one laboratory's films no better than assuming none. In–Zn and In–Ga–Zn oxides read 0.45 to 0.75, and no oxide of Hf or Zr could be checked. Other temperatures are nearly unchecked, and the cold values can be much lower still, as Si₃N₄'s was at 100 K.", "at_300_k_w_per_m_k": 0.83, "along_x_y_and_z_at_300_k_w_per_m_k": [0.817, 0.867, 0.805], "by_temperature_w_per_m_k": {"100 K": 0.406, "150 K": 0.563, "200 K": 0.681, "250 K": 0.767, "300 K": 0.83, "400 K": 0.908, "500 K": 0.951, "600 K": 0.977}}, "dielectric_response": {"method": "Perturbation theory in r²SCAN+rVV10 by our DFT code, on a shifted 2×2×2 mesh, with the ions' part from the harmonic modes at Γ. One soft mode can dominate that part in a cell.", "known_error": "These weren't themselves checked against measurements. In 356 oxide cells both constants were a median 2% above those of a method in VASP, whose static constant erred by about 25% against measured oxides. That one was 1.6 to 1.8 times too high for five of nine films with much La or Zr, and only 0.4 to 0.6 of the four highest measured constants, those of Nb₂O₅, SrTa₂O₆, LaLuO₃ and a bismuth borate.", "electronic_dielectric_constant": 4.36, "static_dielectric_constant": 19.6, "mean_born_charges_e": {"Hf": 5.02, "O": -2.51, "Zr": 4.98}}, "run_times": ["r²SCAN+rVV10 relaxation, perturbation theory with a field and Allen–Feldman sums in our DFT code (102 atoms): 927 s on 16 vCPUs (AMD EPYC)."]}